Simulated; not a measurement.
{"molecule": "GeMe3(NMe2)", "what": "The cross section and rate for the ionisation of (dimethylamino)trimethylgermane by electrons, with its polarisability, in the gas", "formula": "C5H15GeN", "ligands": {"Me": "methyl", "NMe2": "dimethylamido"}, "about": "Each species is calculated as one molecule in vacuum, in its lowest form found. Molecules are chosen to fill series, and some have never been made.", "series": ["The ions of MMe3(NMe2), in the gas", "The ions of Ge(NMe2)X3, in the gas", "The ions of GeMe3X, in the gas", "The ions of GeMeₙ(NMe2), in the gas", "The ions of GeMe₄₋ₙ(NMe2)ₙ, in the gas"], "method": {"structure": "The lowest form found of the neutral, a singlet, from starts that the learned potential OrbMol-v2 proposed. It was relaxed in ωB97X-D3(BJ), in PySCF.", "cross_section": "The binary-encounter-Bethe (BEB) model of Kim and Rudd (Phys. Rev. A 50, 3954), a formula with no fitted constant, on the binding and kinetic energies of Hartree–Fock orbitals from PySCF 2.15.1. Those are in def2-TZVP. The level with the largest share (98%) of the orbital that ωB97X-D3(BJ)'s ion lacks is moved to ωB97M-V's vertical ionisation energy, as is any that lies above that, and the others keep Hartree–Fock's energies, which are often too deep. The rates depend strongly on those levels, so they're rougher than the peak. It's the total over all the ions that a collision gives, but leaves out excitation followed by autoionisation. Orbitals of like energies are listed together. Atoms beyond Ne have that basis uncontracted, and SBKJC core potentials, after Huo and Kim (Chem. Phys. Lett. 319, 576). Ionisation from those cores is left out.", "on_G₀W₀'s_levels": "The same sum, on ωB97X-D3(BJ)'s orbitals in that basis, with their binding energies from PySCF's G₀W₀ (density-fitted, by analytic continuation), and with no level moved. Each estimates a band of the photoelectron spectrum, without spin–orbit coupling, though beyond about 20 eV a real band often breaks up into satellites. Levels that DFT puts deeper than 40 eV only keep DFT's energies, and are marked so. A level's make-up is Löwdin's, in the free atoms' orbitals.", "dipole_and_polarisability": "ωB97M-V without its VV10 term, in PySCF, with all electrons in x2c-TZVPPall and diffuse functions. The polarisability is the electronic part alone, from the dipole in small static fields."}, "checks_against_measurements": ["On 13 measured peak cross sections of main-group molecules (etchants, CO2 and halides of Si, Ga, Ge and Sn), BEB on Hartree–Fock's levels is off by a mean of 1.54 Å² (20.6%), and it misses the limits that were set beforehand (20% in values, 50% in their differences, and 85% of those with the right sign). Its mean signed error is -9.8%, and its largest is 3.71 Å². Its differences between related molecules are 38% off, and 10 of the 11 that are clearly not zero have the right sign. On those 13, BEB on G₀W₀'s levels is off by 22.7%, and misses the limits too. On 7 more (alcohols, oxides of nitrogen and C2H2), which are too few to judge, the two are off by 12.5% and 20.6%, or 16.1% and 19.5% with a rough value for SiMe4.", "The rates, and the cross sections away from the peak, aren't checked.", "On 240 measured photoelectron bands up to 20 eV, of 50 small closed-shell molecules with no metal (matched in order), G₀W₀ is off by a mean of 0.24 eV (1.6%) and at most 1.0 eV, which passes the limit of 3% that was set beforehand. On 58 measured first bands of closed shells, many with heavy atoms, G₀W₀ is off by a mean of 0.15 eV (1.3%) and at most 0.5 eV, which passes the limit of 3% that was set beforehand. Radicals' aren't checked.", "On 16 measured polarisabilities (of hydrides, halides, three metallocenes and OsO4), ωB97M-V is off by a mean of 0.31 Å³ (3.6%), which passes the limit of 6% that was set beforehand, as do its trends. It had no case like this one, so this counts as unchecked."], "vertical_ionisation_energy_eV": {"ωB97M-V": 7.85, "PBE0-D3(BJ)": 7.66, "r²SCAN-D4": 7.55, "B2GP-PLYP-D3(BJ)": 7.84, "CCSD(T)": 7.93}, "Hartree–Fock_orbitals_[binding_eV,kinetic_eV,electrons]": [[9.2, 41.1, 2, "moved to the ionisation energy"], [11.3, 28.2, 4], [12.1, 35.7, 2], [13.6, 33.2, 2], [14.4, 27.0, 4], [14.7, 26.2, 6], [15.2, 24.5, 4], [16.1, 22.4, 2], [16.1, 32.4, 2], [16.6, 26.1, 2], [18.2, 25.9, 2], [22.5, 37.0, 2], [24.9, 33.2, 4], [25.6, 35.9, 2], [26.1, 28.6, 2], [32.0, 45.4, 2], [305.3, 435.9, 10], [422.4, 601.9, 2]], "BEB_cross_section_Å²": {"8 eV": 0.0278, "10 eV": 0.436, "12 eV": 0.965, "15 eV": 2.49, "20 eV": 6.99, "30 eV": 13.6, "50 eV": 19.0, "70 eV": 20.0, "100 eV": 19.4, "200 eV": 15.2, "500 eV": 8.82, "1000 eV": 5.32}, "its_peak": {"eV": 72, "Å²": 20.0}, "BEB_rate_coefficient_for_Maxwellian_electrons_m³_per_s": {"kT = 2 eV": {"value": 6.1e-16, "with_the_methods'_highest_and_lowest_ionisation_energies": [5.9e-16, 7.2e-16]}, "kT = 3 eV": {"value": 4.2e-15, "with_the_methods'_highest_and_lowest_ionisation_energies": [4.1e-15, 4.6e-15]}, "kT = 5 eV": {"value": 2.6e-14, "with_the_methods'_highest_and_lowest_ionisation_energies": [2.6e-14, 2.7e-14]}, "kT = 10 eV": {"value": 1.4e-13, "with_the_methods'_highest_and_lowest_ionisation_energies": [1.4e-13, 1.4e-13]}}, "on_G₀W₀'s_levels": {"G₀W₀_levels_[binding_eV,kinetic_eV,electrons,make-up]": [[8.2, 42.5, 2, "67% N 2p"], [10.6, 29.0, 4, "64% C 2p"], [11.3, 36.3, 2, "34% C 2p, 33% N 2p"], [12.8, 33.6, 2, "53% C 2p, 35% H 1s"], [13.7, 27.3, 6, "59% C 2p, 38% H 1s"], [13.9, 27.0, 4, "58% C 2p, 36% H 1s"], [14.3, 24.8, 4, "59% C 2p, 34% H 1s"], [15.0, 33.2, 2, "49% C 2p, 25% N 2p"], [15.1, 22.9, 2, "57% C 2p, 23% H 1s"], [15.3, 26.0, 2, "53% C 2p, 26% H 1s"], [16.7, 26.8, 2, "41% C 2p"], [20.1, 37.7, 2, "31% H 1s, 24% C 2s"], [22.0, 34.2, 4, "52% C 2s, 38% H 1s"], [22.7, 36.8, 2, "47% C 2s, 32% H 1s"], [22.9, 28.5, 2, "48% C 2s, 32% H 1s"], [27.2, 45.8, 2, "43% N 2s, 25% C 2s"], [279.4, 435.5, 10, "99% C 1s", "DFT's"], [391.3, 601.4, 2, "100% N 1s", "DFT's"]], "BEB_cross_section_Å²": {"10 eV": 0.328, "12 eV": 1.07, "15 eV": 3.14, "20 eV": 8.34, "30 eV": 15.6, "50 eV": 21.2, "70 eV": 22.2, "100 eV": 21.3, "200 eV": 16.6, "500 eV": 9.55, "1000 eV": 5.74}, "its_peak": {"eV": 70, "Å²": 22.2}, "BEB_rate_coefficient_for_Maxwellian_electrons_m³_per_s": {"kT = 2 eV": 6.4e-16, "kT = 3 eV": 4.8e-15, "kT = 5 eV": 3e-14, "kT = 10 eV": 1.6e-13}, "agreement": "Its first level, at 8.18 eV, is 4% above ωB97M-V's vertical ionisation energy. Its peak is 11% above that on Hartree–Fock's levels, and its rate at kT = 3 eV is 13% above theirs."}, "in_ωB97M-V": {"dipole_moment_D": 0.66, "mean_polarisability_Å³": 15.4}, "atoms_in_ωB97X-D3(BJ)_Å": "Ge 0.000 0.000 0.000; C -1.833 0.634 -0.178; H -2.537 -0.007 0.373; H -2.129 0.628 -1.238; H -1.922 1.662 0.203; C 1.195 0.993 -1.174; H 0.804 0.980 -2.203; H 2.204 0.554 -1.190; H 1.273 2.040 -0.845; C 0.091 -1.912 -0.409; H -0.565 -2.486 0.263; H -0.227 -2.103 -1.446; H 1.120 -2.287 -0.291; C -0.332 -0.205 2.781; N 0.536 0.322 1.745; C 1.935 0.069 2.034; H -0.093 0.257 3.756; H -0.247 -1.306 2.911; H -1.385 0.027 2.558; H 2.220 0.536 2.995; H 2.182 -1.013 2.111; H 2.577 0.507 1.255", "run_times": ["ωB97X-D3(BJ) relaxations of a neutral species, with its vibrations, and its single points in four functionals and with spin–orbit coupling, and its ions at that structure, its Hartree–Fock orbitals and its dipole in small fields, in PySCF (22 atoms): 1,457 s on 8 vCPUs (Intel Xeon).", "ωB97X-D3(BJ) single points of a neutral and its cation, with the neutral's Hartree–Fock orbitals and G0W0 levels, in PySCF (22 atoms): 123 s on 8 vCPUs (Intel Xeon)."]}